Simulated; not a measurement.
{"material": "amorphous Cr₅₀Al₂₅C₂₅", "nominal_atomic_percent": {"Al": 25.0, "C": 25.0, "Cr": 50.0}, "how_its_cells_were_made": "The learned potential PET-MAD-S 1.6 cooled 6 melts of about 96 atoms (starting temperature 2600 to 2800 K) at 70 to 78 K/ps, with its pressure corrected to DFT's, to 45% of their starting temperature, and then to 300 K in a few ps. VASP, in r²SCAN at one k-point, without spin, then relaxed each glass's atoms and volume at 0 K. So fast a quench leaves more disorder than a real glass has, and the composition may really crystallise or unmix.", "cell": "Number 4 of 6. One cell's values scatter about the glass's.", "atoms_in_the_cell": {"Al": 24, "C": 24, "Cr": 48}, "structure": {"method": "A learned potential's quench, relaxed in r²SCAN by VASP.", "cubic_cell_side_angstrom": 10.214, "positions_angstrom": {"Al": [[2.3, 4.89, 6.86], [3.13, 7.2, 8.26], [0.46, 0.94, 9.55], [0.45, 7.88, 0.3], [9.04, 1.04, 7.31], [4.71, 1.37, 5.57], [6.65, 0.75, 9.07], [0.34, 9.83, 5.08], [1.22, 3.57, 0.31], [0.38, 2.23, 5.35], [8.87, 7.66, 5.28], [7.37, 8.74, 7.54], [1.31, 7.12, 5.83], [6.09, 7.65, 4.94], [8.32, 9.29, 3.05], [0.5, 7.71, 3.06], [7.31, 4.91, 0.49], [9.3, 5.57, 2.15], [2.87, 3.06, 4.62], [10.09, 5.03, 5.19], [0.47, 3.24, 7.9], [8.56, 0.08, 0.56], [0.25, 8.67, 7.67], [0.76, 3.64, 3.06]], "C": [[0.51, 1.87, 1.53], [6.62, 4.05, 6.47], [6.44, 8.41, 2.99], [3.85, 4.76, 5.33], [4.48, 8.52, 0.62], [7.32, 9.04, 9.62], [3.14, 6.13, 2.55], [7.88, 2.46, 2.62], [8.26, 5.26, 3.88], [5.96, 5.8, 1.87], [9.93, 7.07, 8.89], [4.84, 3.61, 3.07], [8.98, 4.25, 8.26], [1.89, 9.35, 3.11], [8.93, 9.37, 6.46], [4.47, 2.61, 7.54], [2.49, 1.06, 9.03], [3.52, 3.13, 0.28], [5.5, 0.69, 2.1], [7.53, 6.62, 7.41], [5.29, 5.14, 8.98], [4.13, 8.59, 5.14], [3.87, 9.08, 8.0], [7.95, 1.83, 5.56]], "Cr": [[2.57, 9.12, 6.55], [2.99, 10.2, 4.6], [4.84, 7.47, 2.32], [7.92, 7.2, 9.35], [4.23, 0.81, 8.07], [9.53, 5.18, 9.81], [5.38, 8.71, 9.13], [5.53, 3.56, 4.91], [5.65, 6.8, 7.7], [5.29, 9.74, 3.77], [4.8, 4.46, 7.17], [4.68, 5.52, 3.59], [7.28, 6.68, 3.0], [9.08, 3.08, 1.22], [6.45, 2.22, 7.0], [2.84, 2.92, 8.61], [2.43, 1.54, 0.92], [3.47, 5.05, 9.84], [7.33, 5.57, 5.58], [7.42, 10.19, 5.48], [6.7, 2.01, 1.19], [1.57, 0.79, 7.25], [3.04, 7.85, 3.76], [4.27, 1.79, 3.0], [1.47, 5.73, 1.52], [4.54, 1.12, 0.23], [6.22, 9.34, 1.24], [8.55, 3.46, 6.56], [8.26, 2.73, 9.36], [1.72, 1.21, 3.17], [4.01, 6.67, 5.94], [9.34, 5.99, 7.4], [9.52, 1.37, 3.08], [0.74, 9.96, 1.63], [5.2, 9.35, 6.52], [7.12, 4.84, 8.18], [6.74, 1.61, 3.91], [2.93, 7.18, 0.74], [2.24, 5.47, 4.23], [6.79, 4.17, 2.91], [5.36, 6.61, 0.07], [5.11, 4.13, 1.19], [8.57, 3.33, 4.22], [3.09, 4.02, 2.11], [2.87, 9.48, 9.67], [5.37, 3.08, 9.32], [1.29, 5.7, 9.15], [3.52, 9.74, 1.95]]}}, "density": {"method": "The volume that VASP's r²SCAN gave after the learned potential's quench.", "known_error": "Against 31 measured amorphous metals it was 3% high on average, and its root-mean-square error in a change was 9%.", "g_per_cm3": 5.35}, "resistivity": {"method": "Calculated by the Kubo–Greenwood formula, in r²SCAN without spin, by our plane-wave PAW DFT code, at 500 eV on a shifted 3×3×3 mesh. The formula's delta function is broadened to a half-width of 0.1 eV at 1/e of its height. The conductivity is averaged over the axes. The structure is VASP's relaxed one, with no thermal motion, so the temperature enters only by the Fermi function. Spin–orbit coupling, localisation beyond the cell, and a real sample's impurities, voids and surfaces are left out.", "known_error": "It narrowly missed our bar on 93 measured amorphous metals with under 40% of Mn, Fe and Co. It was about 10% low on average, and the root-mean-square error of the logarithm was 26% (32% among films), against 53% for one constant. By a split made afterwards, the 71 that are based on transition metals give 21% against 28%, with 83% of clearly different pairs in the right order, where our bar is 85%. All ten that measure over 300 µΩ cm came out at 0.4 to 0.7 of that. Only one of the 93 held nitrogen, and none was a boride or phosphide of an early transition metal.", "at_300_k_microohm_cm": 217.0, "at_other_broadenings_microohm_cm": {"0.05 eV": 222.0, "0.2 eV": 205.0, "0.4 eV": 195.0}, "notes_on_the_results": {"cautions": ["The ten checked alloys that were calculated at over 200 µΩ cm came out at 0.5 to 1.4 of their measured values, and mostly too low."]}}, "density_of_states": {"method": "Our sums over the same levels, in r²SCAN without spin, by our plane-wave PAW DFT code, each broadened by exp(−x²/s²) with s = 0.15 eV, and counting both spins.", "known_error": "It wasn't checked against measurements. A measured Sommerfeld coefficient is larger than the bare one, by the electrons' coupling to vibrations and spins.", "at_the_fermi_level_per_ev_and_atom": 0.66}, "run_times": ["r²SCAN ground state and Kubo–Greenwood sums in our DFT code (96 atoms): 125 s on 16 vCPUs (AMD EPYC)."]}